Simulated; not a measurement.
{"formula": "Th2Co", "space_group": "C2/m", "property": "relaxed structure and formation energy", "method": {"name": "r²SCAN", "program": "our DFT code", "known_error": "On alloys and other crystals with few anions or none in our tests, it missed measured formation enthalpies by 0.05 eV per atom and volumes by 1.5% on average. Its competing phases and elements may have used any of our builds. Put on one zero, their energies agreed within 0.13 meV per atom in nine of ten, but about one magnetic run in fifty ended in another state."}, "notes": ["A learned potential took the relaxation's first steps, and DFT finished it. No distortion of lower symmetry was looked for, except any that an order of spins or orbitals brings, so the crystal may be unstable against one.", "The values with spin–orbit coupling rest on a further run, with no atom moved. All the others leave it out. In our tests on ThN and ThTe, the coupling raised the formation energy by 0.01 eV per atom in our DFT code, but by 0.06 and 0.03 in VASP.", "The hull is built from a list of measured and predicted phases of these elements, in the same method. Most of those were relaxed by a learned potential and then loosely by DFT, which in a few left the potential's cell as it was.", "In our tests the cohesive energies of 22 transition metals missed by 0.4 eV per atom on average, and a compound carries its elements' errors in proportion.", "In our tests the cohesive energies of Th to Cm missed by up to 1 eV per atom.", "The states at the Fermi level are averaged over about 0.1 eV.", "A label such as Th1 counts that element's sites, in the structure's order.", "The formation energy is relative to fcc Th and ferromagnetic fcc Co (lower in r²SCAN than its usual form).", "r²SCAN puts the magnetic metals Cr, Fe and Co too low in energy beside many of their compounds, so one that has been made can seem unstable, most of all where that element is among its competing phases. In our tests, the formation energies of CoSb, Co₂P, Zr₂Co, HfCo₂, FeGe, FeSi and Cr₃Si lay about 0.1 to 0.2 eV per atom above measured ones, but those of Pt's alloys with Cr or Fe (CrPt₃, FePt, FePt₃ and Fe₃Pt) lay about as far below.", "Thorium has no stable isotope, so this crystal is radioactive."], "caution": "Some of these results are doubtful; see the notes after them.", "structure": {"cell": {"a": 11.745, "b": 3.663, "c": 8.647, "beta": 127.74}, "sites": [["Th", "4i", 0.0664, 0, 0.3553], ["Th", "4i", 0.3206, 0, 0.9061], ["Co", "4i", 0.355, 0, 0.3585]], "relaxed_in": "r²SCAN", "before_relaxation": {"source": "a calculated one from the Alexandria database", "space_group": "C2/m", "cell": {"a": 11.739, "b": 3.699, "c": 8.629, "beta": 127.6}, "sites": [["Th", "4i", 0.0673, 0, 0.3539], ["Th", "4i", 0.3208, 0, 0.9064], ["Co", "4i", 0.355, 0, 0.3599]]}}, "values": {"formation_energy_eV_per_atom": -0.139, "energy_above_hull_meV_per_atom": 7, "cohesive_energy_eV_per_atom": 5.67, "band_gap_eV": 0.0, "states_at_fermi_level_per_eV_per_atom": 0.89, "unenhanced_sommerfeld_coefficient_mJ_per_K2_per_mol_of_atoms": 2.11, "density_g_per_cm3": 11.81, "volume_Å3_per_atom": 24.52, "magnetic_order": "none", "formation_energy_with_spin_orbit_eV_per_atom": -0.151, "band_gap_with_spin_orbit_eV": 0.0, "states_at_fermi_level_with_spin_orbit_per_eV_per_atom": 0.88, "dimensions_of_bonding": 3, "is_polar": false, "nearest_neighbours_Å": {"Th–Co": 2.66}, "neighbours": {"Th1": "5 Co (2 at 2.75, 2 at 3.10 and 1 at 3.37 Å, the nearest two 84° apart) and 11 Th at 3.61 to 3.87 Å", "Th2": "2 Co at 2.66 Å (87° apart) and 11 Th at 3.47 to 3.77 Å [1 more Co at 3.68 Å]", "Co": "7 Th (4 at 2.66 to 2.75 and 3 at 3.10 to 3.37 Å) and 1 Co at 2.72 Å"}, "lowest_mixture_of_other_formulas": [{"formula": "Th7Co3", "space_group": "P6_3mc", "share_of_atoms": 0.833, "formation_energy_eV_per_atom": -0.141, "structure_is_from": "the Materials Project"}, {"formula": "ThCo", "space_group": "Cmcm", "share_of_atoms": 0.167, "formation_energy_eV_per_atom": -0.168, "structure_is_from": "the Materials Project"}], "energy_above_that_mixture_meV_per_atom": 7}, "notes_on_the_results": {"notes": ["Learned potentials relaxed some other structures of this formula and put them higher, and DFT didn't calculate them, so one may still be lower.", "No lower state came from starting with parallel or opposed spins."]}, "run_times": {"relaxation_and_ground_state": ["The learned potential PET-OMat, first guess at the structure, which DFT may not use (6 atoms): 9 s on 4 vCPUs (Intel Xeon).", "Our DFT code, r²SCAN single point, 10 runs (6 atoms): from 13 s (240 k-points, light settings) to 63 s (225 k-points, spin-polarised, light settings) on 4 vCPUs (Intel Xeon), summing to 4.3 min.", "Our DFT code, r²SCAN single point, 4 runs (12 atoms, 120 k-points, spin-polarised, light settings): 22 to 55 s each on 16 vCPUs (Intel Xeon), summing to 2.2 min.", "Our DFT code, r²SCAN relaxation (6 atoms, 300 k-points, 8 steps): 27 s on 16 vCPUs (Intel Xeon).", "Our DFT code, r²SCAN single point with band energies (6 atoms, 375 k-points, bands at 377 k-points): 15 s on 16 vCPUs (Intel Xeon).", "Our DFT code, r²SCAN single point with density of states (6 atoms, 135 k-points, 1,080-point k-mesh for the density of states): 14 s on 16 vCPUs (Intel Xeon).", "Our DFT code, r²SCAN+SOC single point with density of states (6 atoms, 135 k-points, 1,080-point k-mesh for the density of states): 47 s on 16 vCPUs (Intel Xeon).", "Together these used 81 vCPU-minutes."]}}